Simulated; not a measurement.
{"material": "amorphous Sb₁₉Ga₁₅Se₃₇Te₂₉", "family": "chalcogenide glasses", "design": {"Ge": 0, "As": 0, "Sb": 19, "Si": 0, "Ga": 15, "chalcogens": {"Se": 56, "Te": 44}}, "nominal_atomic_percent": {"Sb": 19, "Ga": 15, "Se": 36.96, "Te": 29.04}, "method": "One small cell of this glass, which a learned potential quenched from the melt. r²SCAN-D3 in the DFT code relaxed the atoms without spin, in a cell whose volume the potential had set, and HSE06 was run on the result. A gap lies between a cell's highest filled and lowest empty levels at Γ. The gap without tail states leaves about four orbitals per hundred atoms out of each band. The formation energy is from the elements' crystals, with no correction. The quench is many orders of magnitude faster than any real melt's, and the glass has no hydrogen or pores, so a deposited film may be denser or lighter. This composition may crystallise or unmix when it is really melted. In tests r²SCAN-D3 lowered the potential's resting cells by 20 to 75 meV/atom, so the potential's structures are approximate. No glass with Sb and without Ge was compared with measurements. In such selenides this potential has given Sb four Se at 2.72 Å, where measured Ge–Ga–Sb–Se glasses have three at 2.58 Å, so this network may be its artefact.", "check_against_measurements": "None of these values has been checked against measurements.", "atoms_in_the_cell": {"Ga": 12, "Sb": 16, "Se": 30, "Te": 24}, "shows_crystalline_order": false, "formation_energy_ev_per_atom": -0.252, "relaxation": {"converged": true, "steps": 21, "energy_change_ev": -2.797, "largest_force_left_ev_per_angstrom": 0.064}, "structure_from_the_learned_potential": {"cubic_cell_side_angstrom": 13.686, "positions_angstrom": {"Ga": [[2.717, 9.262, 10.289], [2.472, 13.588, 0.865], [3.0, 2.708, 12.103], [3.544, 6.622, 12.381], [5.145, 10.02, 7.729], [12.688, 3.749, 1.068], [4.617, 8.258, 1.604], [4.835, 6.72, 8.925], [12.079, 6.036, 3.014], [2.317, 4.907, 9.228], [1.854, 12.83, 11.586], [12.286, 0.712, 12.893]], "Sb": [[7.861, 9.654, 1.584], [8.905, 5.631, 9.885], [11.625, 11.046, 7.75], [12.292, 10.949, 10.724], [10.63, 3.444, 5.123], [8.658, 10.237, 5.352], [6.777, 4.754, 13.165], [11.248, 6.993, 12.973], [11.189, 7.234, 6.459], [7.912, 6.156, 3.426], [5.367, 11.877, 4.308], [13.357, 1.912, 9.125], [1.895, 5.446, 3.511], [2.871, 1.119, 4.566], [5.744, 0.983, 13.674], [9.591, 0.627, 7.143]], "Se": [[1.146, 11.206, 9.882], [13.624, 6.047, 1.105], [5.777, 9.745, 0.101], [4.839, 10.334, 10.059], [1.948, 4.857, 11.63], [2.953, 2.266, 0.768], [0.341, 12.81, 13.533], [0.928, 3.761, 7.706], [13.331, 5.348, 4.947], [11.609, 13.538, 10.701], [2.169, 1.209, 10.394], [4.211, 5.942, 0.92], [10.911, 2.788, 7.855], [9.006, 4.05, 11.919], [2.403, 12.696, 3.086], [5.377, 2.561, 11.59], [2.222, 8.575, 12.496], [10.563, 4.261, 2.245], [2.485, 7.381, 8.669], [2.239, 7.887, 4.375], [6.107, 7.849, 7.302], [12.763, 2.986, 12.53], [0.242, 2.298, 2.568], [8.722, 1.664, 4.943], [5.608, 6.888, 11.188], [6.744, 11.723, 6.664], [5.416, 0.805, 4.485], [3.841, 12.41, 12.894], [10.719, 11.824, 5.265], [8.118, 6.708, 0.757]], "Te": [[13.615, 0.012, 6.992], [5.831, 4.101, 3.617], [11.765, 5.553, 9.308], [10.543, 0.365, 1.167], [12.191, 0.652, 3.406], [7.498, 2.781, 1.472], [8.681, 5.297, 6.247], [11.9, 9.432, 0.522], [2.719, 13.296, 7.135], [8.191, 0.038, 12.467], [12.931, 7.605, 10.769], [10.587, 8.109, 3.683], [2.937, 10.602, 6.321], [7.684, 12.296, 2.692], [7.396, 1.506, 8.682], [6.052, 8.309, 3.876], [9.729, 10.752, 13.153], [9.037, 8.041, 11.387], [2.256, 9.202, 2.232], [13.367, 9.144, 6.744], [9.461, 9.097, 7.933], [3.776, 4.55, 5.61], [7.193, 12.839, 10.063], [4.765, 4.089, 8.578]]}}, "structure_relaxed_by_dft": {"cubic_cell_side_angstrom": 13.686, "positions_angstrom": {"Ga": [[2.755, 9.231, 10.229], [2.601, 13.596, 0.964], [3.275, 2.655, 12.18], [3.482, 6.562, 12.479], [5.266, 10.003, 7.58], [12.79, 3.546, 1.175], [4.472, 8.508, 1.418], [4.868, 6.788, 8.904], [12.057, 6.101, 2.992], [2.238, 5.01, 9.379], [1.986, 12.639, 11.744], [12.233, 0.411, 13.137]], "Sb": [[7.77, 9.861, 1.501], [8.572, 5.919, 9.993], [11.529, 11.152, 7.608], [12.286, 10.544, 10.781], [10.898, 3.136, 4.864], [8.789, 10.238, 5.01], [6.896, 4.929, 13.498], [11.038, 7.172, 12.85], [11.527, 7.407, 6.161], [7.05, 6.229, 3.8], [5.256, 11.912, 4.184], [13.644, 1.824, 9.67], [1.758, 5.614, 3.177], [2.768, 1.051, 4.849], [5.929, 0.995, 0.143], [9.255, 0.332, 7.014]], "Se": [[1.103, 11.134, 10.012], [0.044, 5.88, 1.132], [5.919, 9.491, 13.487], [4.779, 10.449, 9.873], [2.024, 4.693, 11.766], [3.158, 2.248, 0.848], [0.52, 12.777, 13.651], [0.648, 3.843, 8.111], [13.349, 5.32, 4.922], [11.75, 13.118, 10.95], [2.425, 1.05, 10.503], [4.061, 6.113, 1.099], [11.282, 1.884, 7.594], [9.066, 4.425, 12.047], [2.442, 12.711, 3.214], [5.631, 2.723, 11.779], [2.084, 8.488, 12.35], [10.707, 4.181, 2.318], [2.505, 7.359, 8.589], [1.793, 8.074, 3.987], [6.175, 7.828, 7.266], [12.393, 2.737, 12.675], [0.49, 2.167, 2.547], [8.806, 1.539, 4.749], [5.505, 6.789, 11.2], [6.862, 11.635, 6.431], [5.365, 0.958, 4.713], [3.925, 12.299, 13.063], [10.876, 11.772, 5.083], [8.252, 6.583, 1.585]], "Te": [[13.536, 0.3, 7.243], [5.522, 3.697, 3.9], [11.25, 5.537, 9.02], [10.715, 13.259, 1.427], [12.32, 0.865, 3.674], [7.581, 2.805, 1.595], [8.878, 5.543, 5.739], [12.108, 9.693, 13.603], [2.815, 13.089, 7.239], [8.292, 0.237, 12.264], [12.881, 7.048, 10.672], [11.368, 8.545, 3.423], [3.062, 10.571, 6.189], [7.412, 12.545, 2.473], [7.332, 1.689, 8.504], [5.641, 8.858, 3.782], [9.458, 11.396, 13.129], [9.032, 8.367, 11.305], [2.106, 9.459, 1.882], [13.479, 9.256, 7.183], [9.487, 9.053, 7.514], [3.574, 4.466, 5.786], [6.858, 13.157, 10.008], [4.62, 4.182, 8.393]]}}, "run_times": ["a learned potential's quench at 0.5 K/ps in LAMMPS, 4 melts to a run, 4 runs (399 to 400 atoms): 4,772 to 7,339 s each on 4 vCPUs (AMD EPYC).", "a learned potential's quench of 6 small cells in LAMMPS (82 atoms): 211 s on 4 vCPUs (Intel Xeon).", "r²SCAN-D3 relaxation, 6 runs (78 to 82 atoms): 267 to 530 s each on 16 vCPUs (AMD EPYC, Intel Xeon).", "r²SCAN-D3 single point, 6 runs (78 to 82 atoms): 10 to 25 s each on 16 vCPUs (AMD EPYC, Intel Xeon).", "HSE06 single point, 6 runs (78 to 82 atoms): 27 to 54 s each on 16 vCPUs (AMD EPYC, Intel Xeon)."]}